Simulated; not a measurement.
{"formula": "C5H16N2O11S2U", "space_group": "P-1", "property": "spin–orbit splittings at the band edges", "method": {"name": "r²SCAN with spin–orbit coupling", "program": "dft", "known_error": "In our tests on 11 semiconductors with no atom heavier than tellurium, r²SCAN's split-off energies were typically 5% under the measured ones (in Carrier and Wei, arXiv:cond-mat/0403409), while its gaps are usually too narrow, and its spin splittings have had only one test against measurement (Sakano et al., arXiv:1205.3005)."}, "notes": ["The bands, and so the gap, were made self-consistent with spin–orbit coupling, with no atom moved.", "The crystal has an inversion, which with time reversal keeps every level twofold, so no band's spins are split.", "Coordinates of k are in the reciprocal axes of the conventional cell.", "The remaining notes are on the crystal's structure and ground state.", "The gap in r²SCAN+rVV10 is typically 20 to 30% too narrow, by our tests.", "With spin–orbit coupling a gap in r²SCAN+rVV10 is usually too narrow, so it needn't be nearer the real one than the gap without."], "caution": "The crystal's structure or ground state is in some doubt; see the notes after the results.", "structure": {"cell": {"a": 7.887, "b": 8.026, "c": 10.936, "alpha": 72.7, "beta": 82.4, "gamma": 78.57}, "sites": [["N", "2i", 0.0595, 0.2639, 0.2487], ["N", "2i", 0.4155, 0.2767, 0.2771], ["H", "2i", 0.0025, 0.6564, 0.6945], ["H", "2i", 0.0136, 0.7457, 0.2045], ["H", "2i", 0.0054, 0.8803, 0.8654], ["H", "2i", 0.019, 0.3252, 0.6442], ["H", "2i", 0.0842, 0.4827, 0.0876], ["H", "2i", 0.0884, 0.0443, 0.4113], ["H", "2i", 0.1468, 0.8778, 0.7226], ["H", "2i", 0.1589, 0.687, 0.8567], ["H", "2i", 0.2239, 0.2808, 0.0803], ["H", "2i", 0.2309, 0.0233, 0.2746], ["H", "2i", 0.2449, 0.2692, 0.441], ["H", "2i", 0.2548, 0.5234, 0.245], ["H", "2i", 0.3871, 0.0674, 0.4446], ["H", "2i", 0.3927, 0.4909, 0.1098], ["H", "2i", 0.486, 0.1961, 0.2233], ["H", "2i", 0.5068, 0.3175, 0.3165], ["U", "2i", 0.3789, 0.2516, 0.7505], ["C", "2i", 0.0727, 0.8006, 0.803], ["C", "2i", 0.1693, 0.3672, 0.1414], ["C", "2i", 0.1721, 0.1122, 0.3329], ["C", "2i", 0.3051, 0.1784, 0.3847], ["C", "2i", 0.3087, 0.4289, 0.1907], ["O", "2i", 0.0608, 0.3217, 0.726], ["O", "2i", 0.0749, 0.6865, 0.4925], ["O", "2i", 0.1381, 0.8258, 0.0765], ["O", "2i", 0.2466, 0.0815, 0.9363], ["O", "2i", 0.3176, 0.4504, 0.5515], ["O", "2i", 0.328, 0.7461, 0.5647], ["O", "2i", 0.3436, 0.6848, 0.3581], ["O", "2i", 0.3538, 0.4319, 0.8193], ["O", "2i", 0.3972, 0.9083, 0.1206], ["O", "2i", 0.3956, 0.0747, 0.6798], ["O", "2i", 0.4033, 0.7853, 0.9417], ["S", "2i", 0.2655, 0.6462, 0.4933], ["S", "2i", 0.2964, 0.8942, 0.0177]], "relaxed_in": "r²SCAN+rVV10", "starting_structure": "a measured one from the Crystallography Open Database"}, "values": {"r²SCAN_gap_without_the_coupling_eV": 2.44, "r²SCAN_gap_with_the_coupling_eV": 2.23, "valence_top_at": "zone-boundary point k = (0, 0.5, 0)", "conduction_bottom_at": "zone-boundary point k = (0, 0.5, 0.5)", "valence_spin_splitting_meV": 0, "valence_spin_splitting_coefficient_α_eV_Å": 0, "conduction_spin_splitting_meV": 0, "conduction_spin_splitting_coefficient_α_eV_Å": 0}, "ground_state": {"method": "r²SCAN+rVV10", "program": "dft", "energy_above_hull_meV_per_atom": 111, "magnetic_order": "none"}, "notes_on_the_results": {"notes": ["Without the coupling, neither edge is a threefold level that lies clear of the other bands, so no split-off energy is given.", "The remaining notes are on the crystal's structure and ground state.", "The ground state's band edges weren't searched for again with spin–orbit coupling, so its gap with that may be too wide."]}, "run_times": {"this_property": ["r²SCAN single point, 2 runs (74 atoms): 13 s (18 k-points) and 30 s (75 k-points) on 16 vCPUs (AMD EPYC).", "r²SCAN single point with band energies, 3 runs (74 atoms, 18 k-points): from 17 s (bands at 15 k-points) to 43 s (bands at 95 k-points) on 16 vCPUs (AMD EPYC), summing to 84 s.", "r²SCAN+SOC single point with band energies (74 atoms, 18 k-points, with a search for the band edges over many further k-points): 48 s on 16 vCPUs (AMD EPYC).", "Together these used 47 vCPU-minutes."]}}